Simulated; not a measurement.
{"formula": "Na3In(PO4)2", "space_group": "C2/m", "property": "spin–orbit splittings at the band edges", "method": {"name": "r²SCAN with spin–orbit coupling", "program": "dft", "known_error": "In our tests on 11 semiconductors with no atom heavier than tellurium, r²SCAN's split-off energies were typically 5% under the measured ones (in Carrier and Wei, arXiv:cond-mat/0403409), while its gaps are usually too narrow, and its spin splittings have had only one test against measurement (Sakano et al., arXiv:1205.3005)."}, "notes": ["The bands, and so the gap, were made self-consistent with spin–orbit coupling, with no atom moved.", "The crystal has an inversion, which with time reversal keeps every level twofold, so no band's spins are split.", "Coordinates of k are in the reciprocal axes of the conventional cell.", "The remaining notes are on the crystal's structure and ground state.", "The gap in r²SCAN is typically 20 to 30% too narrow, by our tests."], "values": {"r²SCAN_gap_without_the_coupling_eV": 4.24, "r²SCAN_gap_with_the_coupling_eV": 4.24, "valence_top_at": "zone-boundary point k = (1, 0, 0)", "conduction_bottom_at": "Γ", "valence_spin_splitting_meV": 0, "valence_spin_splitting_coefficient_α_eV_Å": 0, "conduction_spin_splitting_meV": 0, "conduction_spin_splitting_coefficient_α_eV_Å": 0}, "structure": {"cell": {"a": 8.635, "b": 5.466, "c": 7.023, "beta": 90.14}, "sites": [["Na", "2a", 0, 0, 0], ["Na", "4i", 0.3104, 0, 0.7854], ["In", "2c", 0, 0, 0.5], ["P", "4i", 0.3469, 0, 0.2775], ["O", "4i", 0.2454, 0, 0.4571], ["O", "4i", 0.2493, 0, 0.099], ["O", "8j", 0.0452, 0.2701, 0.7213]], "relaxed_in": "r²SCAN", "starting_structure": "a calculated one from the Materials Project"}, "ground_state": {"method": "r²SCAN", "program": "dft", "energy_above_hull_meV_per_atom": 0, "magnetic_order": "none"}, "notes_on_the_results": {"notes": ["Without the coupling, neither edge is a threefold level that lies clear of the other bands, so no split-off energy is given."]}, "run_times": {"this_property": ["r²SCAN+SOC single point with band energies (14 atoms, 64 k-points, with a search for the band edges over many further k-points): 7 s on 16 vCPUs (AMD EPYC)."]}}